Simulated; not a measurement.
{"formula": "AgBiCr2O8", "space_group": "I-4", "property": "doping limits", "method": {"name": "r²SCAN supercells of the charged native defects, at one k-point, corrected for their size, and set against HSE06's band edges", "program": "VASP 6.6.1, with our DFT code for the band edges and the permittivity, and pydefect 0.10.1 for the correction", "known_error": "Where two crystals' limits differed by 0.75 eV or more, the one with the lower value had reached the higher measured carrier density in 26 of 26 p-type pairs, mostly against three oxides, and 36 of 47 n-type ones, and in wide gaps the limits can be too hopeful by 0.7 eV or more."}, "notes": ["A limit is the Fermi level at which the first of these native defects costs nothing, and says nothing of whether a dopant dissolves or is shallow.", "The remaining notes are on the crystal's structure and ground state.", "The gap in r²SCAN is typically 20 to 30% too narrow, by our tests.", "With spin–orbit coupling a gap in r²SCAN is usually too narrow, so it needn't be nearer the real one than the gap without."], "caution": "Some of these results are doubtful; see the notes after them.", "values": {"host_band_gap_eV": 2.54, "p_type_limit_above_valence_band_eV": null, "n_type_limit_below_conduction_band_eV": 0.69, "growth_for_these_limits": "the one that needs the least gas"}, "structure": {"cell": {"a": 5.069, "c": 11.626}, "sites": [["Ag", "2a", 0, 0, 0], ["Bi", "2c", 0, 0.5, 0.25], ["Cr", "2b", 0, 0, 0.5], ["Cr", "2d", 0, 0.5, 0.75], ["O", "8g", 0.1232, 0.2398, 0.4201], ["O", "8g", 0.1295, 0.7435, 0.8259]], "relaxed_in": "r²SCAN", "starting_structure": "a measured one from the Crystallography Open Database"}, "ground_state": {"method": "r²SCAN", "program": "our DFT code", "energy_above_hull_meV_per_atom": 0, "magnetic_order": "none"}, "notes_on_the_results": {"notes": ["By its imaginary polar vibration the perfect crystal would distort at 0 K, and these numbers are for the undistorted form.", "The limits are from vacancies of Ag, Bi, Cr and O; the vacancy of a whole CrO₄ ion; interstitial Ag, Bi, Cr and O; the antisites O on Ag, O on Cr, O on Bi, Ag on O, Cr on O, Cr on Ag, Cr on Bi, Bi on O, Bi on Ag and Ag on Bi. Net charges are in brackets, with any spin. With its electrons paired, each is taken at its usual charges, or, if it has none, at growing charges of both signs, up to one that is too great for it, and beyond 4 only as far as its ions' full charges lead. Unpaired electrons are tried where one of those states has a level for them. A listed state needn't be the defect's stable one anywhere in the gap, and at a high charge may include carriers that the host traps beside it. No molecular ion was calculated as an interstitial. The supercell has 60 atoms, and its images lie 9.9 Å apart. There, at one mean-value k-point, away from Γ, VASP relaxed 160 defect structures with PBEsol, and then, with r²SCAN, each defect's best at each charge that it held. A relaxation stops, often at its first step in the second functional, once it is predicted to gain under 4 meV more in the first or 8 meV in the second, and that gain is counted. One that runs out of steps may have up to 50 meV left. The size correction (after Kumagai and Oba) uses a static permittivity taken as 139 to over 200 by axis. In our DFT code's perturbation theory with r²SCAN a polar vibration is imaginary, at 24i cm⁻¹, so the crystal has no static permittivity of its own, and that vibration is taken as real and very soft.", "Aligned by the mean electrostatic potential, HSE06's valence-band top lies 0.71 eV below r²SCAN's, and its conduction-band bottom 0.32 eV above r²SCAN's, whose gap is 1.52 eV with the supercell's settings. These values leave out spin–orbit coupling, which narrows the ground state's gap by 0.21 eV. HSE06 can make a gap this wide too narrow, and both limits too hopeful. In our tests the limits were up to 0.7 eV too hopeful in main-group oxides and nitrides, and the gaps fell shortest in salts, while those of titanates and a tantalate were about right. The chemical potentials are bounded by the crystal's competing phases, calculated in our DFT code with r²SCAN at 0 K, and by O₂ at 1000 K and 1 bar, with free energies from CODATA and the NIST-JANAF tables. Any lower form of its own formula is ignored.", "p-type limit: not settled, since the whole cell rearranged around one form of Bi on O (5+), which might pin first. The structures that did settle put it at 1.85 eV or more, counted from the valence-band top into the gap. With the Fermi level at that value, Bi on Ag (2+) costs nothing. This is with chemical potentials, counted from the elements at 0 K, of −0.21 eV for Ag, −2.68 eV for Bi, −5.34 eV for Cr and −0.61 eV for O, in equilibrium with solid Ag₂CrO₄ from the Materials Project, solid Bi₆Cr₂O₁₅ from the Materials Project and solid CrO₂ from the Materials Project. By these energies the crystal can't form from O₂ at 1000 K and 1 bar (−1.10 eV for O), so the growth that needs the least of that gas is taken, whether or not it is the best. For p-type doping it is usually the worst.", "In that growth, with the Fermi level at the valence-band top, the formation energies, in the order in which the donors would pin it, are −3.69 eV for Bi on Ag (2+), −2.92 eV for the CrO₄ vacancy (2+), −1.17 eV for Bi on Ag (+, spin 1/2), −2.33 eV for the O vacancy (2+), −7.92 eV for Cr on O (7+, spin 1/2), −8.53 eV for Cr on O (8+), −3.18 eV for Ag on O (3+), −3.13 eV for the CrO₄ vacancy (3+, spin 1/2), −9.05 eV for Cr on O (9+, spin 1/2), −5.89 eV for Cr on O (6+, spin 1), −4.77 eV for Cr on O (5+, spin 3/2), −5.31 eV for interstitial Cr (6+), −4.40 eV for interstitial Cr (5+, spin 1/2), −4.37 eV for Bi on O (5+), −3.33 eV for Cr on O (4+, spin 2), −3.31 eV for Cr on Ag (4+, spin 1/2), −3.30 eV for Bi on O (4+, spin 1/2), −2.47 eV for the O vacancy (3+, spin 1/2), −1.64 eV for Ag on O (2+, spin 1/2), −3.66 eV for Cr on Ag (5+), −1.96 eV for interstitial Bi (3+), −0.65 eV for the O vacancy (+, spin 1/2), −1.84 eV for Bi on O (3+, spin 1), −1.82 eV for Cr on O (3+, spin 5/2), −0.73 eV for Cr on Bi (3+), −0.41 eV for interstitial Bi (2+, spin 1/2), −0.16 eV for interstitial Ag (2+, spin 1/2), −0.02 eV for interstitial Ag (+), 0.21 eV for Cr on O (2+, spin 2), 0.37 eV for Cr on Bi (2+, spin 1/2), 1.59 eV for Ag on O (+), 7.70 eV for O on Cr (4+), 2.10 eV for Cr on O (+, spin 5/2), 7.70 eV for O on Cr (3+, spin 1/2), 5.77 eV for O on Cr (2+), 3.09 eV for O on Ag (+), 6.40 eV for O on Bi (+) and 6.43 eV for O on Cr (+, spin 1/2). Where a defect costs more at a greater charge, by these energies it never takes that charge with the Fermi level in the gap. For interstitial Bi (5+), a lower form of interstitial Bi (3+) and a lower form of Cr on Bi (3+) there is only a rough estimate from PBEsol, by which each would pin the Fermi level later. Bi on Ag (2+) has 8 O at 2.41 to 2.47 Å, where Ag had 8 O at 2.50 Å.", "n-type limit: 0.69 eV, counted from the conduction-band bottom into the gap. With the Fermi level there, Ag on Bi (2−) costs nothing. This is in the same growth.", "In that growth, with the Fermi level at the conduction-band bottom, the formation energies, in the order in which the acceptors would pin it, are −1.38 eV for Ag on Bi (2−), −1.45 eV for the Bi vacancy (3−), −2.56 eV for the Cr vacancy (7−, spin 1/2), −2.13 eV for the Cr vacancy (6−), −0.71 eV for the Cr vacancy (5−, spin 1/2), −0.27 eV for interstitial O (3−, spin 1/2), −0.04 eV for the Ag vacancy (−), 1.22 eV for O on Cr (5−, spin 1/2), 0.58 eV for interstitial O (2−), 1.27 eV for O on Cr (4−), 1.77 eV for O on Bi (4−, spin 1/2), 1.45 eV for O on Bi (3−), 2.78 eV for O on Bi (5−), 2.20 eV for O on Cr (3−, spin 1/2), 2.13 eV for O on Bi (2−, spin 1/2), 2.18 eV for O on Ag (2−, spin 1/2), 4.10 eV for O on Ag (3−), 3.80 eV for O on Cr (2−, spin 1), 1.97 eV for interstitial O (−, spin 1/2), 3.11 eV for O on Ag (−), 3.70 eV for O on Bi (−) and 5.37 eV for O on Cr (−, spin 1/2). Where a defect costs more at a greater charge, by these energies it never takes that charge with the Fermi level in the gap. Ag on Bi (2−) has 8 O at 2.48 to 2.55 Å, where Bi had 8 O at 2.45 Å.", "O on Ag (3+), O on Ag (2+), O on Bi (3+), O on Bi (2+), Bi on Ag (4+) and Bi on Ag (3+) are left out, since each doesn't hold that charge here, and takes electrons from the valence band or from distant atoms. Bi on O (+), Bi on O (2+), O on Cr (6−), Ag on O (−), Cr on O (2−), Cr on O (−) and Bi on O (−) are left out, since each doesn't hold that charge here, and gives electrons to the conduction band or to distant atoms. Whether a defect holds a charge was tested only in PBEsol or r²SCAN, so a state that is left out might be held with the Fermi level between r²SCAN's band edge and HSE06's. A hole or an electron in a wide orbital that is made of a band's own states is taken to move with that band's edge from r²SCAN to HSE06. The formation energies above include that change, which is 0.71 eV for the O vacancy (3+, spin 1/2), 0.71 eV for the CrO₄ vacancy (3+, spin 1/2), 0.71 eV for interstitial Ag (2+, spin 1/2), 2.83 eV for O on Cr (4+), 2.12 eV for O on Cr (3+, spin 1/2), 1.41 eV for O on Bi (+), 0.71 eV for Cr on O (9+, spin 1/2), 0.32 eV for Bi on Ag (+, spin 1/2) and 0.32 eV for O on Cr (5−, spin 1/2)."]}, "run_times": {"this_property": ["Our DFT code, r²SCAN single point (12 atoms, 75 k-points): 8 s on 4 vCPUs (Intel Xeon).", "Our DFT code, HSE06 single point with band energies (12 atoms, 75 k-points, bands at 5 k-points): 2.1 min on 16 vCPUs (Intel Xeon).", "Our DFT code, r²SCAN single point with band energies (12 atoms, 128 k-points, bands at 4 k-points): 11 s on 4 vCPUs (Intel Xeon).", "Our DFT code, r²SCAN DFPT Γ-point phonons, permittivity and Born charges with their ground state (12 atoms, 128 k-points, further k-points of its own for the field's response): 30 s on 16 vCPUs (AMD EPYC).", "Our DFT code, r²SCAN DFPT Γ-point phonons with their ground state (12 atoms, 432 k-points): 62 s on 16 vCPUs (AMD EPYC).", "pydefect, finite-size charge corrections, 238 runs: 2 to 5 s each on 4 vCPUs, summing to 10 min.", "Its runs, timed or not, include those on the perfect crystal, and any on an element, but not those behind its hull of competing phases."]}}